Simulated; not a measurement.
{"formula": "ZnTiO3", "space_group": "R3c", "property": "Seebeck coefficient against doping and temperature", "of": {"carriers": "holes"}, "method": {"name": "Boltzmann equation at a constant relaxation time, on HSE06's bands with spin–orbit coupling, as our own script fitted them to its levels and r²SCAN's", "program": "The DFT code and BoltzTraP2 26.3.1"}, "notes": ["BoltzTraP2 interpolated the bands from 240 k-points that symmetry leaves distinct, and misses further points near the edges by about 1 meV.", "Each mass is that of one parabolic band with as many holes and the same conductivity or Seebeck coefficient.", "The values without an axis are for grains of all orientations side by side.", "While one sign of carrier conducts, the coefficient depends on how the relaxation time changes with energy, and not on its length. The second set of values has scattering in proportion to the density of states, which in doped crystals missed measurements by more, nearly always falling short, and sometimes had the wrong sign.", "Doping only moves the Fermi level in the static crystal's bands, which is crude at 10²¹ per cm³. Phonon drag and polarons are left out, and whether the crystal can be so doped or so heated isn't calculated.", "The remaining notes are on the crystal's structure and ground state.", "A real form can lie above another if it is made at high pressure or temperature. DFT can also misrank two forms, as r²SCAN puts rutile above anatase, and hcp Co above bcc.", "In a wide-gap oxide of Ti, V, Nb, Ta, Mo or W, the gap in r²SCAN is typically 0 to 15% below the measured edge of absorption, by our tests."], "caution": "Some of these results are doubtful; see the notes after them.", "values": {"net_doping_per_cm3": [1e+18, 1e+19, 1e+20, 1e+21], "seebeck_coefficient_microvolt_per_K": {"300 K": [665, 467, 273, 113], "600 K": [777, 579, 382, 202], "900 K": [843, 645, 447, 257]}, "seebeck_coefficient_with_scattering_by_density_of_states_microvolt_per_K": {"300 K": [601, 404, 212, 53], "600 K": [698, 500, 303, 124], "900 K": [762, 564, 367, 180]}, "seebeck_coefficient_by_axis_microvolt_per_K": {"a": {"300 K": [658, 460, 266, 104], "600 K": [764, 566, 370, 189], "900 K": [829, 631, 433, 244]}, "c": {"300 K": [699, 501, 307, 143], "600 K": [818, 619, 422, 236], "900 K": [877, 679, 481, 287]}}, "conductivity_over_relaxation_time_1e18_per_ohm_m_s": {"300 K": [0.012, 0.12, 1.2, 10], "600 K": [0.0098, 0.098, 0.97, 9.0], "900 K": [0.0083, 0.083, 0.82, 7.9]}, "conductivity_over_relaxation_time_by_axis_1e18_per_ohm_m_s": {"a": {"300 K": [0.015, 0.15, 1.4, 12], "600 K": [0.011, 0.11, 1.1, 9.8], "900 K": [0.0088, 0.088, 0.87, 8.2]}, "c": {"300 K": [0.0064, 0.064, 0.65, 7.2], "600 K": [0.0071, 0.072, 0.72, 7.4], "900 K": [0.0072, 0.072, 0.72, 7.3]}}, "fermi_level_below_the_valence_band_top_eV": {"300 K": [-0.13, -0.07, -0.01, 0.08], "600 K": [-0.33, -0.21, -0.09, 0.04], "900 K": [-0.56, -0.38, -0.2, -0.01]}, "conductivity_mass_in_electron_masses": {"300 K": [2.4, 2.4, 2.4, 2.7], "600 K": [2.9, 2.9, 2.9, 3.1], "900 K": [3.4, 3.4, 3.4, 3.6]}, "seebeck_mass_in_electron_masses": {"300 K": [3.8, 3.8, 3.8, 4.2], "600 K": [4.5, 4.5, 4.5, 4.9], "900 K": [5.0, 5.0, 5.0, 5.2]}, "highest_power_factor_over_relaxation_time_1e10_W_per_m_K2_s": {"300 K": 13, "600 K": 37, "900 K": 52}, "doping_at_that_power_factor_per_cm3": {"300 K": 1e+21, "600 K": 1e+21, "900 K": 1e+21}, "seebeck_coefficient_at_that_power_factor_microvolt_per_K": {"300 K": 113, "600 K": 202, "900 K": 257}, "gap_of_these_bands_eV": 4.56}, "structure": {"cell": {"a": 5.083, "c": 13.752}, "sites": [["Zn", "6a", 0, 0, 0], ["Ti", "6a", 0, 0, 0.2204], ["O", "18b", 0.0429, 0.3434, 0.2829]], "relaxed_in": "r²SCAN", "starting_structure": "a calculated one from the Materials Project"}, "ground_state": {"method": "r²SCAN", "program": "dft", "energy_above_hull_meV_per_atom": 35, "magnetic_order": "none"}, "notes_on_the_results": {"notes": ["The bands are r²SCAN's, corrected by a fit to HSE06's own levels at 47 k-points. Near the edges the fit misses a point that is left out of it by about 2 meV, on average.", "The bands have a gap of 4.56 eV, against a gap of 3.26 eV in r²SCAN with spin–orbit coupling.", "Within 0.3 eV of their top, the valence bands have maxima at Γ (one valley, shared by 2 bands).", "The highest power factor is sought among the dopings of 10¹⁷ to 10²¹ per cm³ that give the coefficient the carriers' own sign, and leave the Fermi level within 0.5 eV of the gap. At 300, 600 and 900 K it is still rising at one of those limits.", "The remaining notes are on the crystal's structure and ground state.", "Another structure of this formula, one from the Materials Project in space group R-3, lies 26 meV per atom below the crystal."], "on_the_method": {"known_error": "In our only tests with gaps over 1 eV in r²SCAN, on three oxides and TiCoSb, whose gaps reach 2.2 eV, it fell short of all 14 measured coefficients, typically by a third."}}, "run_times": {"this_property": ["r²SCAN+SOC single point with band energies, 3 runs (10 atoms, 108 k-points): from 10 s (bands at 49 k-points) to 25 s (bands at 108 k-points) on 16 vCPUs (AMD EPYC), summing to 54 s.", "r²SCAN+SOC single point with band energies, 2 runs (10 atoms, 108 k-points): 9 s (bands at 10 k-points) and 24 s (bands at 15 k-points) on 4 vCPUs (AMD EPYC).", "Gaussian-process model of a hybrid's correction to the bands, 3 runs: 2 to 5 s each on 4 vCPUs (Intel Xeon), summing to 11 s.", "HSE06+SOC single point with band energies, 2 runs (10 atoms, 50 k-points, light settings): 74 s (bands at 16 k-points) and 2.4 min (bands at 21 k-points) on 16 vCPUs (AMD EPYC).", "BoltzTraP2, band interpolation and Boltzmann transport (10 atoms, 26 bands, 240 irreducible k-points): 15 s on 4 vCPUs (Intel Xeon).", "BoltzTraP2, band interpolation and search for valleys (10 atoms, 26 bands, 240 irreducible k-points): 3 s on 4 vCPUs (AMD EPYC).", "Together these used 76 vCPU-minutes."]}}